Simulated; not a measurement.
{"formula": "Ni4InSn6", "space_group": "I-42m", "property": "plasma frequency and Fermi velocity", "method": {"name": "r²SCAN", "program": "The DFT code and BoltzTraP2 26.3.1", "known_error": "In our tests on 28 metals, its plasma frequencies missed the measured ones by 13% in the median and were mostly too high, most of all in the magnets Fe and FeSn, at 1.7 and 2.6 times the measured."}, "notes": ["BoltzTraP2 interpolated the bands from 641 irreducible k-points. The sums over the Fermi surface are at 300 K, without spin–orbit coupling. The plasma frequency is Drude's, unscreened. All electrons are taken to have one mean free path λ, which isn't calculated. Correlations that make electrons heavier are left out.", "The remaining notes are on the crystal's structure and ground state.", "r²SCAN puts grey tin, the reference for Sn, about 0.1 eV per atom too far below white tin, the metal (against the real difference in Mehl et al., arXiv:2010.07168). So a metal's formation energy can be about 0.1 eV too high for each Sn atom, as our fit to measured intermetallics also finds, with a wide scatter. That changes its energy above the hull only where elemental Sn is a competing phase."], "structure": {"cell": {"a": 6.769, "c": 9.365}, "sites": [["Ni", "8i", 0.1728, 0.1728, 0.4268], ["In", "2a", 0, 0, 0], ["Sn", "4c", 0, 0.5, 0], ["Sn", "8i", 0.1657, 0.1657, 0.7143]], "relaxed_in": "r²SCAN", "starting_structure": "a calculated one from the Alexandria database"}, "values": {"plasma_frequency_eV": 4.37, "rms_fermi_velocity_1e5_m_per_s": 5.2, "resistivity_times_mean_free_path_1e-16_ohm_m2": 14.6, "lowest_plasma_frequency_eV": 4.29, "highest_plasma_frequency_eV": 4.53, "resistivity_times_mean_free_path_along_best_axis_1e-16_ohm_m2": 13.9, "resistivity_times_mean_free_path_along_worst_axis_1e-16_ohm_m2": 14.9}, "ground_state": {"method": "r²SCAN", "program": "dft", "energy_above_hull_meV_per_atom": 135, "magnetic_order": "none"}, "notes_on_the_results": {"notes": ["The plasma frequency is 4.29 eV in the ab plane and 4.53 along c, with a root mean square of 4.37. On their own k-mesh, these sums have 0.53 states per eV and atom at the Fermi level.", "The resistivity times λ is 14.9 × 10⁻¹⁶ Ω m² in the ab plane and 13.9 along c, with a harmonic mean of 14.6."]}, "run_times": {"this_property": ["r²SCAN single point with band energies (11 atoms, 192 k-points, bands at 40 k-points): 44 s on 4 vCPUs (Intel Xeon).", "r²SCAN single point with band energies, 6 runs (11 atoms, 192 k-points): from 9 s (bands at 102 k-points) to 59 s (bands at 320 k-points) on 16 vCPUs, summing to 2.6 min.", "BoltzTraP2, band interpolation and Boltzmann transport, 4 runs (11 atoms, 6 bands): from 5 s (40 irreducible k-points) to 9 s (641 irreducible k-points) on 4 vCPUs (AMD EPYC), summing to 28 s.", "Together these used 47 vCPU-minutes."]}}